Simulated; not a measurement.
{"defect": "interstitial In", "place": "0.6 Å into the amorphous SiO₂ from interface 1, amorphous InGaZnO₄ under amorphous SiO₂", "stack": "amorphous SiO₂ on amorphous InGaZnO₄ (model 2)", "series": ["interstitial In in a stack of amorphous SiO₂ on amorphous InGaZnO₄ (model 2), by its depth at interface 1, amorphous InGaZnO₄ under amorphous SiO₂"], "model": "The clean cell has 245 atoms and is 11.0 × 11.0 Å in the plane. It repeats 14 Å of amorphous InGaZnO₄ and 13 Å of amorphous SiO₂, with no vacuum. The periodic stack has 14 Å of amorphous InGaZnO₄ and 13 Å of amorphous SiO₂, with two abrupt interfaces and no hydrogen. Both glasses were melted and quenched together, with walls to keep their cations from mixing, on the learned potential NEP89, and then annealed on the learned potential PET-MAD, while a restraint kept the layers from polarising along the normal. This one was chosen from 8 that r²SCAN relaxed, by their energies, gaps, built-in fields and odd coordinations. r²SCAN aged it by keeping whichever of 280 local disturbances lowered it, and relaxed its atoms and its period at a fixed area. It is one model of many possible local structures.", "method": "Plane-wave PAW DFT in our DFT code, with waves that fade out about a cutoff of 510 eV and end at 561, the one k-point (¼, ¼, ¼) and 0.01 eV of Gaussian smearing. The meta-GGA r²SCAN and the screened hybrid HSE06 each relaxed all the atoms, at a fixed lattice. The learned potential PET-MAD, which knows no charge, relaxed 94 starts near this site and proposed 28 forms. Rough neutral single points, and then the relaxed states' orbitals, suggested which charges could be stable with the Fermi level between about -1.4 and 4.2 eV on HSE06's scale below. No charge past ±4 was tried, nor past ±2 in a cell that differs from the clean one only by an O atom or an added H. r²SCAN relaxed the likeliest forms, and some that were built by rule, with the charge +3, +2, +1 or 0. In each charge that it held, it also relaxed any new form among the lowest two that another learned potential found from those forms and 32 or more distortions. That search had two rounds, whose starts and forms are counted together, repeats included. The second had more and other distortions, and handed up to twice as many forms to r²SCAN. HSE06 relaxed the lowest of them and further starts, with the charge +3, +2, +1 or 0. Each charge's lowest state was then solved again, in every functional, with a free spin and a search for lower electronic states. A charge counts only if it stays at the defect. Its periodic images are removed by this study's own solution of Komsa and Pasquarello's model, with a Gaussian charge and a fitted dipole between layers of calculated permittivity, lined up at the far atoms. As a check, HSE06 relaxed each state again in a cell of twice the area, without that search. A layer's band edges are calculated apart, in the same functional on a k-mesh, and lined up by the potential at its inner atoms. They are the bulk material's, and lack a thin layer's confinement, though a monolayer's are those of the lone sheet. A crystal's have r²SCAN's shift from spin–orbit coupling, which nothing else has, and a glass's lie in the tails of its bands. No energy has vibrations or temperature.", "known_errors": "Against 10 measured levels of dangling bonds at Si and SiC under SiO₂, HSE06 was 0.58 eV off on average (28% of the gap). That failed our check, as it did no better between like cases than predicting no change. On Si its +1/0 levels were on average 0.31 eV too low (28%), and its 0/−1 levels 0.13 eV too high (12%). On SiC those of a C adatom over a second-layer C, which may not be the measured centre, were 2.01 eV too high (62%). Against 46 measured levels of main-group defects in bulk crystals, placed in the middle of such stacks' channels, HSE06 gave a value for 43, and was 0.13 eV off on average (7% of the gap). That missed our marks, but beat predicting no change between like cases. Against 24 measured levels of transition metals placed likewise, HSE06 was 0.18 eV off on average (13% of the gap). That passed our check. Against 9 measured levels in insulators, which are less surely assigned, HSE06 gave a value for 7, and was 0.54 eV off on average (8% of the insulator's calculated gap), mostly too low. That missed our marks, but beat predicting no change between like cases. Against 36 measured valence offsets at insulators, HSE06 was 0.73 eV off on average (36% of their size), mostly too low. That missed our marks, but beat predicting no change between like cases. HSE06's isotropic hyperfine couplings were a median of 22% from 9 measured ones. That missed our marks, but beat predicting no change between like cases. This stack's HSE06 barrier for holes from amorphous InGaZnO₄ into amorphous SiO₂, as a mean over its interfaces, is 0.48 eV (30%) under one laboratory's measurement. A 4×4 k-mesh moved r²SCAN's formation energies of seven defects by up to 0.03 eV (about 1%) in a stack on Si that is 12 Å wide, and a Si vacancy's by 0.18 eV (about 5%) in one of 11 Å. The search for forms had one round unless the method says two, and it can miss a lower one, above all in a glass. After one round, a harder search put some charge over 0.1 eV lower in r²SCAN in 18 of 70 random defects, by 0.55 eV on average (19% of those formation energies) and up to 1.3. After two, a third round did so in 8 of 50 others, by 0.47 eV on average (23% of those formation energies) and up to 1.0. A state with fewer than two unpaired electrons had our DFT code's light search for lower electronic states, and its standard one lowered none of 180 such states. In 139 defects, VASP's r²SCAN levels on the same structures differed by 0.02 eV on average (0.8% of the first layer's HSE06 gap).", "notes": ["In HSE06's charge +3 the stack has rebonded well beyond the defect, and an atom over 5 Å away has moved by over 1 Å. Its energy and levels include that rearrangement.", "A cell of twice the area moves HSE06's energy of charge +3 by +0.22 eV, so the values aren't converged to better than that.", "The defect may have further levels in its own layer's wider gap, since a charge whose orbital lies in the bands of amorphous InGaZnO₄ can't be kept on it here.", "At a level outside the gap of amorphous InGaZnO₄, one of the two charges would in time give its carrier to those bands. It stays at the defect here, since this thin cell's gap is wider or its own atoms hold it."], "conventions": "Edges, levels and orbitals count from each functional's own valence edge of amorphous InGaZnO₄, where that layer comes nearest to the defect. A formation energy has the Fermi level there, and exchanges atoms with tetragonal In. A solid element has its r²SCAN structure, a dense k-mesh, and no spin unless it's Cr, Mn, Fe, Co or Ni. A hybrid's energy for a metal is a doubtful zero, as the program often warned there of an unstable state, and its search lowered Co and Ni by 0.1 to 0.3 eV an atom. Atoms keep their numbers in the clean stack. The near atoms' places count from the defect's centre, with z across the layers. Each is at its periodic image nearest that, so a bond may cross the cell's edge. An IAO charge is an atom's charge in our DFT code's intrinsic atomic orbitals. A distortion includes any shift of whole layers against each other, which so small a cell can exaggerate.", "band_edges_eV": {"HSE06": {"amorphous InGaZnO₄": {"valence": 0.0, "conduction": 2.62}, "amorphous SiO₂": {"valence": -1.44, "conduction": 6.03}}, "HISS": {"amorphous InGaZnO₄": {"valence": 0.0, "conduction": 3.55}, "amorphous SiO₂": {"valence": -1.6, "conduction": 6.94}}, "TASK": {"amorphous InGaZnO₄": {"valence": 0.0, "conduction": 2.47}, "amorphous SiO₂": {"valence": -1.67, "conduction": 6.83}}, "r²SCAN": {"amorphous InGaZnO₄": {"valence": 0.0, "conduction": 1.51}, "amorphous SiO₂": {"valence": -1.42, "conduction": 4.94}}}, "lowest held charges as the Fermi level rises through the gap of amorphous InGaZnO₄": {"HSE06": ["+3", "+1"], "HISS": ["+3", "+1"], "TASK": ["+3", "+1"], "r²SCAN": ["+3"]}, "charge_transition_levels": [{"charges": "+3/+2", "eV": {"HSE06": 3.03, "HISS": 3.63, "TASK": 2.28, "r²SCAN": 2.21}, "against amorphous InGaZnO₄": {"over the conduction edge": ["HSE06", "HISS", "r²SCAN"], "in the gap": ["TASK"]}, "in_HSE06": {"both_charges_can_be_the_lowest": false, "mass_weighted_distortion_angstrom_root_u": 15.5, "note": "The two charges differ in their bonds, so the distortion and any relaxation energy include that rebonding, which may have a barrier.", "note_on_the_distortion": "Its largest move is O224's, about 5 Å from the defect, and may be a rearrangement of the stack's own. The atoms within 5 Å of the defect give 5.0 Å√u.", "from the edges of amorphous InGaZnO₄, eV": {"over_valence": 3.03, "under_conduction": -0.41}, "from the edges of amorphous SiO₂, eV": {"over_valence": 4.47, "under_conduction": 3.0}, "at the fixed atoms of charge +2": {"vertical_level_eV": 0.4, "relaxation_energy_eV": 2.63}, "eV in a cell of twice the area": 2.91}}, {"charges": "+3/+1", "eV": {"HSE06": 2.38, "HISS": 2.96, "TASK": 1.71, "r²SCAN": 1.58}, "against amorphous InGaZnO₄": {"in the gap": ["HSE06", "HISS", "TASK"], "over the conduction edge": ["r²SCAN"]}, "in_HSE06": {"both_charges_can_be_the_lowest": true, "mass_weighted_distortion_angstrom_root_u": 19.3, "note": "The two charges differ in their bonds, so the distortion and any relaxation energy include that rebonding, which may have a barrier.", "note_on_the_distortion": "Its largest move is O224's, about 5 Å from the defect, and may be a rearrangement of the stack's own. The atoms within 5 Å of the defect give 9.3 Å√u.", "from the edges of amorphous InGaZnO₄, eV": {"over_valence": 2.38, "under_conduction": 0.24}, "from the edges of amorphous SiO₂, eV": {"over_valence": 3.82, "under_conduction": 3.65}, "eV in a cell of twice the area": 2.32}}, {"charges": "+2/+1", "eV": {"HSE06": 1.73, "HISS": 2.3, "TASK": 1.15, "r²SCAN": 0.95}, "against amorphous InGaZnO₄": {"in the gap": ["HSE06", "HISS", "TASK", "r²SCAN"]}, "in_HSE06": {"both_charges_can_be_the_lowest": false, "mass_weighted_distortion_angstrom_root_u": 10.4, "note": "The two charges differ in their bonds, so the distortion and any relaxation energy include that rebonding, which may have a barrier.", "from the edges of amorphous InGaZnO₄, eV": {"over_valence": 1.73, "under_conduction": 0.89}, "from the edges of amorphous SiO₂, eV": {"over_valence": 3.17, "under_conduction": 4.3}, "at the fixed atoms of charge +2": {"vertical_level_eV": 2.87, "relaxation_energy_eV": 1.14}, "eV in a cell of twice the area": 1.72}}], "U = E(q+1) + E(q−1) − 2E(q), in eV, by q": {"+2": {"HSE06": -1.3, "HISS": -1.33, "TASK": -1.13, "r²SCAN": -1.26}}, "charge_states": [{"charge": "+3", "formation_energy_eV": {"HSE06": -7.01, "HISS": -8.69, "r²SCAN": -4.96}, "in_HSE06": {"net_spin_moment_mu_B": 0, "atoms": [{"atom": "In246", "bonds_angstrom": {"O180": 2.08, "O134": 2.165, "O233": 2.165, "O76": 2.201, "O204": 2.265, "O120": 2.3}, "iao_charge": 1.28}, {"atom": "In28", "bonds_angstrom": {"O241": 2.08, "O224": 2.098, "O120": 2.175, "O113": 2.265, "O106": 2.376}, "iao_charge": 1.28, "iao_charge_in_the_clean_stack": 1.3}, {"atom": "O180", "bonds_angstrom": {"Si151": 1.643, "In246": 2.08, "Zn58": 2.086}, "bond_angles_degrees": [89.0, 106.5, 156.6], "iao_charge": -0.97, "iao_charge_in_the_clean_stack": -0.97}, {"atom": "In29", "bonds_angstrom": {"O90": 1.996, "O181": 2.061, "O82": 2.128, "O234": 2.138, "O75": 2.365}, "iao_charge": 1.24, "iao_charge_in_the_clean_stack": 1.25}, {"atom": "O224", "bonds_angstrom": {"Si154": 1.658, "Zn44": 1.96, "In28": 2.098}, "bond_angles_degrees": [98.7, 126.7, 134.5], "iao_charge": -0.99, "iao_charge_in_the_clean_stack": -1.04}, {"atom": "In34", "bonds_angstrom": {"O98": 2.004, "O78": 2.098, "O222": 2.102, "O183": 2.262, "O82": 2.281}, "iao_charge": 1.31, "iao_charge_in_the_clean_stack": 1.29}, {"atom": "O192", "bonds_angstrom": {"Si158": 1.613, "In36": 2.182, "In23": 2.267}, "bond_angles_degrees": [94.5, 101.6, 102.0], "iao_charge": -0.88, "iao_charge_in_the_clean_stack": -0.91}, {"atom": "Zn53", "bonds_angstrom": {"O227": 1.947, "O135": 1.978, "O68": 2.182, "O92": 2.187}, "bond_angles_degrees": [81.0, 88.0, 91.3, 111.7, 126.3, 142.2], "iao_charge": 1.53, "iao_charge_in_the_clean_stack": 1.53}], "new_bonds_angstrom": {"In28–O106": 2.38, "In28–O224": 2.1, "In29–O75": 2.37, "In36–O192": 2.18, "In40–O80": 2.46, "Zn53–O92": 2.19, "Zn56–O77": 2.1, "O76–In246": 2.2, "O120–In246": 2.3, "O134–In246": 2.16, "O180–In246": 2.08, "O204–In246": 2.26, "O233–In246": 2.16}, "broken_bonds_angstrom": {"In28–O180": 3.44, "In29–O224": 4.04, "In34–O192": 3.23, "Zn53–O73": 3.38, "Zn56–O233": 3.12}, "largest_move_of_a_host_atom_angstrom": {"within 5 Å": 1.28, "beyond": 1.12}, "included_correction_for_periodic_images_eV": 0.57, "near_atoms_angstrom": {"In246": [0.19, 0.03, 0.12], "O233": [-1.2, -1.47, -0.57], "O76": [-0.5, 1.33, -1.52], "O204": [-1.78, 0.25, 1.22], "O180": [1.33, 1.7, 0.61], "O134": [0.83, -1.75, 1.15], "O120": [1.7, -1.14, -1.16], "Si157": [-2.54, -0.82, 0.12], "Zn58": [1.2, 2.33, -1.38], "In36": [0.55, -2.98, -0.6], "Zn56": [-0.88, 0.33, -3.09], "Si168": [2.35, -2.02, 1.66], "O113": [2.48, 0.93, -2.35], "O186": [-3.45, -0.15, -1.04], "Si164": [-2.34, 1.06, 2.59], "Ga6": [1.97, -0.78, -3.02], "In28": [3.69, -0.3, -0.89], "Si151": [1.78, 3.02, 1.49], "O183": [2.27, 3.65, -2.24], "O241": [4.73, 1.38, -0.25], "Si158": [0.25, 5.12, -0.03], "O90": [-3.11, -4.1, -0.73], "Zn44": [-4.63, -1.44, -1.89], "O192": [1.44, -4.97, -0.64], "O224": [4.88, -2.02, -0.76], "Si154": [4.57, -3.37, 0.15], "O75": [-1.89, -3.35, -4.2], "O106": [5.2, -0.03, -2.7], "O234": [-4.31, -2.53, -3.43], "In29": [-3.42, -4.32, -2.69], "In23": [1.06, 5.4, -2.78], "O78": [4.8, 3.07, -2.76], "O181": [-2.66, 4.84, -3.23], "O98": [4.68, -4.72, -0.68], "In34": [4.13, 4.93, -2.05], "O222": [2.98, -5.11, -3.52], "O82": [-5.28, -5.11, -3.37], "O135": [0.7, 2.02, -11.56], "O92": [0.61, 2.25, 12.18], "O68": [-2.61, 0.61, -12.52], "Zn53": [-0.68, 1.56, -12.91], "O227": [-1.85, 3.07, -13.29]}}, "change of HSE06's formation energy in a cell of twice the area, eV": 0.22, "higher_forms_without_the_electronic_search": {"r²SCAN": [{"eV_higher": 1.26, "net_spin_moment_mu_B": 0, "new_bonds_angstrom": {"In36–O192": 2.2, "Zn56–O77": 2.06, "O76–In246": 2.15, "O120–In246": 2.27, "O134–In246": 2.23, "O180–In246": 2.17, "O204–In246": 2.18, "O233–In246": 2.17}, "broken_bonds_angstrom": {"In24–O76": 2.61, "In34–O192": 3.02, "Zn56–O233": 3.27, "Zn58–O180": 2.42}}, {"eV_higher": 1.95, "net_spin_moment_mu_B": 0, "new_bonds_angstrom": {"Ga6–O202": 2.21, "In36–O192": 2.12, "Zn56–O77": 1.96, "O76–In246": 2.05, "O134–Si157": 1.73, "O186–In246": 1.98, "O210–In246": 2.25, "O233–In246": 2.09}, "broken_bonds_angstrom": {"Ga15–O191": 2.54, "In34–O192": 3.1, "In36–O87": 3.37, "Zn56–O233": 3.59, "Si157–O186": 4.32}}, {"eV_higher": 2.45, "net_spin_moment_mu_B": 0, "new_bonds_angstrom": {"Ga6–O202": 2.11, "In24–O212": 2.28, "In28–O134": 2.25, "In36–O192": 2.13, "Zn56–O77": 1.99, "O76–In246": 1.98, "O79–In246": 2.06, "O186–In246": 2.08, "O204–In246": 2.15}, "broken_bonds_angstrom": {"Ga15–O191": 2.59, "In24–O79": 3.3, "In28–O207": 2.53, "In33–O186": 3.52, "In34–O192": 3.4, "In36–O87": 3.5, "Zn48–O107": 2.47, "Zn56–O233": 4.05}}, {"eV_higher": 2.65, "net_spin_moment_mu_B": 0, "new_bonds_angstrom": {"Ga17–O215": 2.11, "In24–O212": 2.29, "O76–In246": 2.07, "O79–In246": 2.28, "O99–In246": 2.16, "O180–In246": 2.17, "O204–In246": 2.17}, "broken_bonds_angstrom": {"In23–O99": 2.95, "In33–O79": 2.61, "Zn58–O180": 3.15}}]}}, {"charge": "+2", "formation_energy_eV": {"HSE06": -3.97, "HISS": -5.06, "r²SCAN": -2.76}, "in_HSE06": {"net_spin_moment_mu_B": 1, "atoms": [{"atom": "In246", "bonds_angstrom": {"O180": 2.113, "O76": 2.192, "O120": 2.194, "O233": 2.2, "O134": 2.203, "O204": 2.229}, "iao_charge": 1.26}, {"atom": "In28", "bonds_angstrom": {"O241": 2.152, "O113": 2.274, "O120": 2.351}, "bond_angles_degrees": [67.1, 93.9, 148.1], "iao_charge": 0.91, "iao_charge_in_the_clean_stack": 1.3}, {"atom": "In24", "bonds_angstrom": {"O99": 2.116, "O181": 2.151, "O79": 2.178, "O122": 2.203, "O77": 2.256}, "iao_charge": 1.25, "iao_charge_in_the_clean_stack": 1.24}, {"atom": "O76", "bonds_angstrom": {"Zn56": 1.912, "Zn58": 1.947, "In246": 2.192}, "bond_angles_degrees": [88.6, 112.1, 116.7], "iao_charge": -1.1, "iao_charge_in_the_clean_stack": -1.17}, {"atom": "O180", "bonds_angstrom": {"Si151": 1.645, "Zn58": 2.097, "In246": 2.113}, "bond_angles_degrees": [87.0, 106.8, 154.6], "iao_charge": -0.97, "iao_charge_in_the_clean_stack": -0.97}, {"atom": "O207", "bonds_angstrom": {"Si153": 1.652, "Si168": 1.653}, "bond_angles_degrees": [132.3], "iao_charge": -0.89, "iao_charge_in_the_clean_stack": -0.87}, {"atom": "In34", "bonds_angstrom": {"O98": 1.995, "O222": 2.108, "O78": 2.127, "O183": 2.182, "O82": 2.268}, "iao_charge": 1.28, "iao_charge_in_the_clean_stack": 1.29}, {"atom": "O192", "bonds_angstrom": {"Si158": 1.615, "In36": 2.18, "In23": 2.308}, "bond_angles_degrees": [93.8, 99.2, 103.0], "iao_charge": -0.88, "iao_charge_in_the_clean_stack": -0.91}], "new_bonds_angstrom": {"In36–O192": 2.18, "Zn56–O77": 2.08, "O76–In246": 2.19, "O120–In246": 2.19, "O134–In246": 2.2, "O180–In246": 2.11, "O204–In246": 2.23, "O233–In246": 2.2}, "broken_bonds_angstrom": {"In24–O76": 2.55, "In28–O180": 3.22, "In28–O207": 2.56, "In34–O192": 3.04, "Zn56–O233": 3.26}, "largest_move_of_a_host_atom_angstrom": {"within 5 Å": 1.12, "beyond": 0.5}, "hirshfeld_spins": {"In28": 0.48, "O120": 0.09}, "hyperfine_couplings_MHz": [{"atom": "In28", "isotope": "In-115", "isotropic": 11340.5, "principal_values": [11283.0, 11295.4, 11443.2]}, {"atom": "O241", "isotope": "O-17", "isotropic": -97.7, "principal_values": [-118.4, -87.5, -87.2]}, {"atom": "O120", "isotope": "O-17", "isotropic": -76.6, "principal_values": [-105.2, -62.4, -62.2]}, {"atom": "O106", "isotope": "O-17", "isotropic": -82.7, "principal_values": [-102.0, -73.2, -72.9]}], "localised_orbitals": [{"eV": 0.93, "spin": "up", "filling": 1.0, "share_on_the_near_atoms": 0.65, "largest_shares": {"In28": 0.43, "O120": 0.09, "O106": 0.07, "O241": 0.07}}, {"eV": 2.38, "spin": "down", "filling": 0.0, "share_on_the_near_atoms": 0.54, "largest_shares": {"In28": 0.32, "O120": 0.07, "O241": 0.06, "O106": 0.05}}], "included_correction_for_periodic_images_eV": 0.28, "near_atoms_angstrom": {"In246": [0.15, -0.02, 0.09], "O76": [-0.59, 1.3, -1.49], "O233": [-1.26, -1.59, -0.53], "O204": [-1.74, 0.11, 1.26], "O180": [1.36, 1.63, 0.6], "O120": [1.49, -1.12, -1.26], "O134": [0.95, -1.82, 1.08], "Si157": [-2.57, -0.94, 0.18], "Zn58": [1.08, 2.3, -1.37], "In36": [0.46, -2.98, -0.66], "Zn56": [-0.92, 0.36, -3.12], "O113": [2.38, 0.99, -2.4], "Si168": [2.48, -2.1, 1.56], "Si164": [-2.31, 0.93, 2.61], "O186": [-3.53, -0.23, -0.9], "Ga6": [1.92, -0.73, -3.04], "In28": [3.6, -0.16, -0.86], "O207": [3.29, -0.66, 1.63], "Si151": [1.78, 2.95, 1.49], "O79": [-3.4, 2.74, -0.73], "In24": [-1.98, 3.28, -2.29], "O99": [-0.43, 4.3, -1.27], "O183": [2.11, 3.65, -2.22], "O77": [-1.21, 2.17, -4.1], "Si153": [4.04, 0.13, 2.87], "O241": [4.73, 1.56, -0.25], "Si158": [0.24, 5.11, 0.0], "O192": [1.38, -4.96, -0.65], "O122": [-3.7, 2.46, -3.38], "In23": [0.9, 5.39, -2.81], "O78": [4.67, 3.13, -2.82], "In34": [3.87, 4.92, -1.99], "O181": [-2.95, 5.04, -3.05], "O222": [2.8, -5.09, -3.51], "O98": [4.56, -5.22, -0.33], "O82": [5.43, -5.08, -3.29]}}, "change of HSE06's formation energy in a cell of twice the area, eV": 0.1, "higher_forms_without_the_electronic_search": {"r²SCAN": [{"eV_higher": 1.12, "net_spin_moment_mu_B": 1, "new_bonds_angstrom": {"Ga6–O202": 2.07, "In24–O90": 2.46, "In28–O134": 2.27, "In36–O192": 2.1, "In40–O80": 2.42, "Zn56–O77": 1.89, "Zn56–O113": 2.0, "Zn56–In246": 2.61, "Zn59–O89": 2.14, "Zn59–O131": 2.09, "O76–In246": 2.2, "O86–In246": 2.16, "O186–In246": 2.13, "O233–In246": 2.27}, "broken_bonds_angstrom": {"In24–O77": 3.25, "In28–O113": 2.61, "In33–O186": 3.27, "In34–O192": 3.48, "In36–O87": 3.58, "Zn56–O86": 2.95, "Zn56–O233": 4.26, "Zn59–O86": 3.57, "Zn59–O109": 2.67}}, {"eV_higher": 1.22, "net_spin_moment_mu_B": 1, "new_bonds_angstrom": {"O134–In246": 2.24, "O180–In246": 2.23, "O204–In246": 2.31}, "broken_bonds_angstrom": {"Zn58–O180": 2.95}}, {"eV_higher": 1.46, "net_spin_moment_mu_B": 1, "new_bonds_angstrom": {"Ga6–O202": 2.13, "In24–O212": 2.29, "In28–O134": 2.22, "In36–O192": 2.12, "Zn56–O77": 2.03, "O76–In246": 2.07, "O79–In246": 2.16, "O186–In246": 2.19, "O204–In246": 2.31}, "broken_bonds_angstrom": {"Ga15–O191": 2.56, "In24–O79": 3.31, "In28–O207": 2.68, "In33–O186": 3.47, "In34–O192": 3.44, "In36–O87": 3.51, "Zn48–O107": 2.48, "Zn56–O233": 4.24}}, {"eV_higher": 1.52, "net_spin_moment_mu_B": 1, "new_bonds_angstrom": {"Ga17–O215": 2.21, "O76–In246": 2.12, "O180–In246": 2.19, "O204–In246": 2.25}, "broken_bonds_angstrom": {"Zn58–O180": 3.2}}]}}, {"charge": "+1", "formation_energy_eV": {"HSE06": -2.24, "HISS": -2.77, "r²SCAN": -1.81}, "in_HSE06": {"net_spin_moment_mu_B": 0, "atoms": [{"atom": "In246", "bonds_angstrom": {"O120": 2.122, "O180": 2.127, "O134": 2.176, "O76": 2.209, "O204": 2.237, "O233": 2.284}, "iao_charge": 1.26}, {"atom": "In28", "bonds_angstrom": {"O241": 2.227, "Ga6": 2.858}, "bond_angles_degrees": [132.2], "iao_charge": 0.57, "iao_charge_in_the_clean_stack": 1.3}, {"atom": "O113", "bonds_angstrom": {"Ga6": 1.857, "Ga17": 1.875, "Zn58": 2.04}, "bond_angles_degrees": [96.2, 128.3, 130.8], "iao_charge": -0.9, "iao_charge_in_the_clean_stack": -0.85}, {"atom": "O120", "bonds_angstrom": {"Ga6": 1.845, "In246": 2.122, "In36": 2.152}, "bond_angles_degrees": [92.2, 126.3, 133.8], "iao_charge": -0.88, "iao_charge_in_the_clean_stack": -0.84}, {"atom": "O180", "bonds_angstrom": {"Si151": 1.64, "Zn58": 2.097, "In246": 2.127}, "bond_angles_degrees": [86.0, 107.6, 158.7], "iao_charge": -0.97, "iao_charge_in_the_clean_stack": -0.97}, {"atom": "O207", "bonds_angstrom": {"Si153": 1.626, "Si168": 1.635}, "bond_angles_degrees": [140.9], "iao_charge": -0.9, "iao_charge_in_the_clean_stack": -0.87}, {"atom": "In34", "bonds_angstrom": {"O98": 1.997, "O78": 2.116, "O222": 2.126, "O183": 2.167, "O82": 2.24}, "iao_charge": 1.28, "iao_charge_in_the_clean_stack": 1.29}, {"atom": "O192", "bonds_angstrom": {"Si158": 1.614, "In36": 2.203, "In23": 2.305}, "bond_angles_degrees": [94.1, 98.9, 102.1], "iao_charge": -0.89, "iao_charge_in_the_clean_stack": -0.91}], "new_bonds_angstrom": {"In36–O192": 2.2, "Zn56–O77": 2.19, "Zn59–O89": 2.14, "Zn59–O131": 2.0, "O76–In246": 2.21, "O120–In246": 2.12, "O134–In246": 2.18, "O180–In246": 2.13, "O204–In246": 2.24, "O233–In246": 2.28}, "broken_bonds_angstrom": {"In28–O113": 2.62, "In28–O120": 3.26, "In28–O180": 3.46, "In28–O207": 2.65, "In34–O192": 3.16, "Zn56–O233": 3.43, "Zn59–O86": 3.18, "Zn59–O109": 2.7}, "largest_move_of_a_host_atom_angstrom": {"within 5 Å": 1.45, "beyond": 0.85}, "included_correction_for_periodic_images_eV": 0.09, "near_atoms_angstrom": {"In246": [0.0, 0.0, 0.0], "O120": [0.63, -1.08, -1.72], "O180": [1.21, 1.65, 0.58], "O134": [1.06, -1.73, 0.78], "O76": [-0.74, 1.41, -1.53], "O204": [-1.82, 0.12, 1.3], "O233": [-1.47, -1.72, -0.34], "Zn58": [1.04, 2.28, -1.41], "Si157": [-2.73, -0.95, 0.29], "In36": [0.24, -2.97, -0.78], "Zn56": [-0.85, 0.22, -3.09], "O113": [2.15, 1.02, -2.57], "Si168": [2.48, -2.12, 1.46], "Ga6": [1.87, -0.75, -3.04], "Si164": [-2.36, 0.93, 2.66], "Si151": [1.72, 2.93, 1.46], "O186": [-3.63, -0.23, -0.82], "In28": [3.68, -0.29, -0.87], "O207": [3.34, -0.75, 1.71], "O183": [2.11, 3.65, -2.24], "Si153": [4.03, 0.1, 2.91], "O241": [4.79, 1.53, -0.22], "O192": [1.32, -4.88, -0.68], "Si158": [0.23, 5.14, 0.0], "Ga17": [3.04, 2.36, -3.54], "In23": [0.91, 5.36, -2.82], "O78": [4.66, 3.05, -2.81], "In34": [3.9, 4.86, -2.02], "O222": [2.82, -5.11, -3.53], "O98": [4.6, -5.28, -0.36], "O82": [5.44, -5.15, -3.3]}}, "change of HSE06's formation energy in a cell of twice the area, eV": 0.09, "higher_forms_without_the_electronic_search": {"r²SCAN": [{"eV_higher": 0.65, "net_spin_moment_mu_B": 0}, {"eV_higher": 0.79, "net_spin_moment_mu_B": 0, "new_bonds_angstrom": {"Ga5–O107": 1.89, "Ga6–O202": 1.97, "Ga19–O126": 2.02, "In24–O90": 2.4, "In28–O134": 2.13, "In32–O222": 2.23, "In36–O192": 2.04, "Zn56–O77": 1.98, "Zn56–O113": 2.13, "Zn56–In246": 2.51, "Zn59–O131": 2.15, "Zn60–O105": 2.06, "O186–In246": 2.24, "O233–In246": 2.24, "O234–In246": 2.12}, "broken_bonds_angstrom": {"In23–O192": 2.8, "In24–O77": 3.32, "In28–O207": 3.1, "In30–O105": 3.13, "In32–O234": 3.84, "In33–O186": 3.44, "In34–O192": 3.64, "In36–O87": 3.77, "Zn48–O107": 3.69, "Zn56–O86": 3.11, "Zn56–O131": 2.63, "Zn56–O233": 4.1, "Zn60–O107": 2.96}}, {"eV_higher": 1.3, "net_spin_moment_mu_B": 0, "new_bonds_angstrom": {"Ga5–O107": 2.1, "Ga6–O202": 2.05, "Ga19–O126": 2.28, "In28–O134": 2.24, "In36–O192": 2.08, "Zn56–O77": 1.93, "Zn56–O113": 2.11, "Zn56–In246": 2.6, "O76–In246": 2.47, "O186–In246": 2.19, "O233–In246": 2.34}, "broken_bonds_angstrom": {"In23–O192": 2.59, "In24–O77": 3.17, "In28–O207": 2.56, "In33–O186": 3.36, "In34–O192": 3.57, "In36–O87": 3.65, "Zn48–O107": 3.13, "Zn56–O86": 3.15, "Zn56–O233": 4.1}}, {"eV_higher": 1.48, "net_spin_moment_mu_B": 0, "new_bonds_angstrom": {"Ga6–O202": 2.06, "In24–O90": 2.39, "In28–O134": 2.23, "In36–O192": 2.07, "Zn56–O77": 1.92, "Zn56–O113": 2.02, "Zn56–In246": 2.5, "Zn59–O89": 2.21, "Zn59–O131": 2.02, "O86–In246": 2.28, "O186–In246": 2.17, "O233–In246": 2.43}, "broken_bonds_angstrom": {"In23–O192": 2.75, "In24–O77": 3.44, "In28–O207": 2.64, "In33–O186": 3.33, "In34–O192": 3.64, "In36–O87": 3.68, "Zn56–O86": 3.08, "Zn56–O233": 4.51, "Zn59–O86": 3.59, "Zn59–O109": 2.67}}, {"eV_higher": 1.64, "net_spin_moment_mu_B": 0, "new_bonds_angstrom": {"O76–In246": 2.32, "O180–In246": 2.35, "O204–In246": 2.44}, "broken_bonds_angstrom": {"Zn58–O180": 3.0}}, {"eV_higher": 2.03, "net_spin_moment_mu_B": 0, "new_bonds_angstrom": {"Ga6–O202": 2.23, "In36–O192": 2.1, "Zn56–O77": 1.98, "Zn56–In246": 2.57, "O76–In246": 2.45, "O134–Si157": 1.75, "O186–In246": 2.06, "O233–In246": 2.19}, "broken_bonds_angstrom": {"In34–O192": 3.18, "In36–O87": 3.32, "Zn56–O86": 2.44, "Zn56–O233": 3.66, "Si157–O186": 4.24}}]}}], "charges_tried_and_not_held": {"HSE06": {"0": "an electron lay in the stack's own empty states, wholly or in part"}, "r²SCAN": {"0": "an electron lay in the stack's own empty states, wholly or in part"}}, "agreement_of_the_functionals": {"formation_energies_of_one_sign": "3 of 3"}, "run_times": ["r²SCAN relaxation in our DFT code, 38 runs (245 to 246 atoms): 64 to 1,590 s each on 16 vCPUs (AMD EPYC, Intel Xeon, Intel Xeon 6975P-C).", "search of the defect's forms with the learned potential PET-MAD, 2 runs (246 atoms): 477 to 536 s each on 16 vCPUs (AMD EPYC).", "r²SCAN single point with a search for lower states in our DFT code, 4 runs (245 to 246 atoms): 119 to 542 s each on 16 vCPUs (AMD EPYC, Intel Xeon).", "r²SCAN rough single points on the proposed forms in our DFT code, 5 runs (246 atoms): 99 to 272 s each on 16 vCPUs (AMD EPYC, Intel Xeon).", "relaxations with a learned potential, and not DFT, 6 runs (246 atoms): 12 to 19 s each on one shared H100.", "HSE06 relaxation in our DFT code, 3 runs (245 to 246 atoms): 499 to 1,168 s each on 16 vCPUs (AMD EPYC, AMD EPYC 9755, Intel Xeon).", "HSE06 single point with a search for lower states in our DFT code (245 atoms): 36 s on one H200.", "HSE06 relaxation in our DFT code, 3 runs (246 atoms): 696 to 1,192 s each on 32 vCPUs (AMD EPYC, AMD EPYC 9755).", "HSE06 single point with a search for lower states in our DFT code, 5 runs (246 atoms): 612 to 1,777 s each on 32 vCPUs (AMD EPYC).", "HISS single point with a search for lower states in our DFT code, 3 runs (246 atoms): 618 to 911 s each on 32 vCPUs (AMD EPYC).", "HISS single point with a search for lower states in our DFT code (245 atoms): 61 s on one H200.", "TASK single point with a search for lower states in our DFT code, 4 runs (245 to 246 atoms): 170 to 754 s each on 16 vCPUs (AMD EPYC, Intel Xeon).", "HSE06 relaxation in our DFT code (490 atoms): 28 s on one H200.", "HSE06 relaxation in our DFT code, 3 runs (491 atoms): 54 to 100 s each on one H100."]}